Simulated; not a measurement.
{"formula": "Ni2CoS6", "space_group": "C2/m", "property": "electric field gradients and quadrupole couplings", "method": {"name": "r²SCAN+rVV10", "program": "our DFT code", "known_error": "In our tests on 74 crystals, 83 quadrupole couplings of various elements lay typically 10% from the measured ones, and within 25% four times in five, though small ones can be far off."}, "notes": ["The gradients are for atoms at rest. Vzz is the tensor's principal value of largest size. A coupling is the size of eQVzz/h, for the isotope's tabulated quadrupole moment Q (Stone, IAEA, INDC(NDS)-0833, 2021). A site's number counts its element's sites in the structure's order.", "The gradient at Ni is less sure than the known error says. In our repeats of gradients over 0.3 × 10²¹ V/m² that passed our other checks, our DFT code's and VASP's sizes differed by over a quarter at 17 of 48 sites of Ni and 12 of 44 of Ir, against 4% of all others."], "caution": "Some of these results are doubtful; see the notes after them.", "structure": {"cell": {"a": 10.24, "b": 3.364, "c": 10.238, "beta": 123.24}, "sites": [["Ni", "4i", 0.3329, 0, 0.667], ["Co", "2a", 0, 0, 0], ["S", "4i", 0.1048, 0, 0.4342], ["S", "4i", 0.2272, 0, 0.2288], ["S", "4i", 0.4394, 0, 0.102]], "relaxed_in": "r²SCAN+rVV10", "starting_structure": "a calculated one from the Alexandria database"}, "values": {"sites": {"Ni": {"Vzz_1e21_V_per_m2": 1.09, "asymmetry": 0.07, "isotope": "61Ni", "quadrupole_coupling_size_MHz": 4.26, "highest_NQR_line_MHz": 2.13}, "Co": {"Vzz_1e21_V_per_m2": 3.22, "asymmetry": 0.23, "Vzz_axis": "along a", "isotope": "59Co", "quadrupole_coupling_size_MHz": 32.7, "highest_NQR_line_MHz": 6.96}, "S1": {"Vzz_1e21_V_per_m2": 2.52, "asymmetry": 0.69, "isotope": "33S", "quadrupole_coupling_size_MHz": 4.22, "highest_NQR_line_MHz": 2.27}, "S2": {"Vzz_1e21_V_per_m2": -6.99, "asymmetry": 0.7, "isotope": "33S", "quadrupole_coupling_size_MHz": 11.7, "highest_NQR_line_MHz": 6.32}, "S3": {"Vzz_1e21_V_per_m2": 3.41, "asymmetry": 0.94, "isotope": "33S", "quadrupole_coupling_size_MHz": 5.72, "highest_NQR_line_MHz": 3.25}}}, "ground_state": {"method": "r²SCAN+rVV10", "program": "our DFT code", "energy_above_hull_meV_per_atom": 127, "magnetic_order": "none"}, "notes_on_the_results": {"notes": ["By Löwdin's projections, Co's d orbitals hold 7.74 electrons, and dxy + dx²−y² − (dxz + dyz)/2 − dz² is +0.02, with z along the axis of Vzz. These counts move charge from anions to cations, so they compare only between sites with like neighbours, and to about 0.03 electron. A positive imbalance makes Vzz more positive, but uneven p orbitals, which aren't counted, often outweigh it.", "At Ni, S1, S2 and S3, a coarser mesh of k-points may change the gradient by up to a quarter, or by 0.04 × 10²¹ V/m² where it is small.", "Where the asymmetry is near 1, Vzz's sign and axis say little."]}, "run_times": {"this_property": ["Our DFT code, r²SCAN+rVV10 single point with electric field gradients, 2 runs (9 atoms): 15 s (1,470 k-points) and 48 s (2,688 k-points) on 16 vCPUs.", "Our DFT code, r²SCAN+rVV10 single point (9 atoms, 625 k-points): 15 s on 16 vCPUs (Intel Xeon).", "Together these used 21 vCPU-minutes."]}}